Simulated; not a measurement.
{"formula": "BaW6O18", "space_group": "P6mm", "property": "orbital make-up of the electronic states", "method": {"name": "r²SCAN+U (U = 3 eV on W), with Löwdin's projections of the states", "program": "our DFT code", "known_error": "In our tests on eleven compounds of Cr to Ni, VASP's U, which acts on other orbitals than our DFT code's, gave the d states 1 to 9 points more of the valence edge, in one made the lowest empty state another band's, and moved the d states' centre up by up to 0.4 eV and the anion's p down by up to 0.6 in the five where those were compared, while another choice of orbitals often changes a share by 10 to 60% of itself."}, "notes": ["Our DFT code projects the states on free atoms' orbitals, made orthogonal by Löwdin's method, and our own script averages over energy, so counts and shares are approximate.", "The values leave out spin–orbit coupling.", "The remaining notes are on the crystal's structure and ground state.", "r²SCAN+U can choose the wrong magnetic order, or give one to a crystal that really has none."], "caution": "The crystal's structure or ground state is in some doubt; see the notes after the results.", "structure": {"cell": {"a": 7.391, "c": 7.604}, "sites": [["Ba", "1a", 0, 0, 0.0181], ["W", "3c", 0.5, 0, 0.1784], ["W", "3c", 0.5, 0, 0.6771], ["O", "3c", 0.5, 0, 0.4253], ["O", "3c", 0.5, 0, 0.9281], ["O", "6e", 0.2086, 0.7914, 0.1731], ["O", "6e", 0.2121, 0.7879, 0.6793]], "relaxed_in": "r²SCAN+U (U = 3 eV on W)", "starting_structure": "a calculated one from the Materials Project"}, "values": {"filled_shells": null, "shares_at_the_fermi_level_percent": null}, "ground_state": {"method": "r²SCAN+U", "program": "our DFT code", "energy_above_hull_meV_per_atom": 18, "magnetic_order": "ferromagnetic", "kind_of_order_is_decided_in_this_method": false}, "notes_on_the_results": {"notes": ["A run for this analysis departs from the ground state's: a moment differs by 0.44 μB. So one of the two isn't converged, or they are in different states. For that reason its figures, which follow, don't count as the crystal's values. Filled states per atom, of the shells that this analysis covers, with their centre, and in brackets their mean energies around the 10% and the 90% mark: Ba 5p, 6.0 electrons at −14.36 eV (−14.43 to −14.31); W 5d, 3.1 electrons at −6.59 eV (−8.91 to −2.49); O 2p, 4.9 electrons at −5.22 eV (−8.16 to −3.11). Energies are from the Fermi level, and states are counted down to −12 eV, or −17 for Ba 5p. A shell may have gaps between its marks, and a little weight in a distant band can pull either one far out. The U lowers the filled states of the shell that it acts on and raises the empty ones, so these figures depend on its size.", "A run for this analysis departs from the ground state's: a moment differs by 0.44 μB. So one of the two isn't converged, or they are in different states. For that reason its figures, which follow, don't count as the crystal's values. States at the Fermi level, per eV and per atom of each element: Ba 5d 0.004, W 5d 0.359 and O 2p 0.029. So the states there are 79% W 5d, 19% O 2p and 2% in other orbitals. All the states, of both spins, per eV and atom: 0.109 at the Fermi level. Below it they average 0.105 over 0.3 eV and 0.053 over 1.5 eV, and above it 0.126 and 0.334. Within 1.5 eV of the Fermi level, and averaged over about 0.1 eV, that density is highest (0.58) at +1.10 eV. Unaveraged, it is under 0.002, as in a gap or a very light band, from about −2.35 to −1.05 eV. The U lowers the filled states of the shell that it acts on and raises the empty ones, so these figures depend on its size.", "The remaining notes are on the crystal's structure and ground state.", "Another structure of this formula, one from the Materials Project in space group C2/m, lies 17 meV per atom below the crystal.", "The magnetic order is undecided, since the lowest states are too close to rank with confidence.", "The ground state's Fermi level lies about 1.2 eV above a gap of about 1.1 eV, with 2 electrons between them for every 25 atoms.", "The crystal comes out as a metal with its U, which suits insulators: a U favours moments, and an order of charges or orbitals that would open a gap can be missed."]}, "run_times": {"this_property": ["Our DFT code, r²SCAN+U single point with density of states, 8 runs (25 atoms, 900-point k-mesh for the density of states, spin-polarised): from 3.6 min to 7.9 min (both of those: 180 k-points) on 16 vCPUs (Intel Xeon), summing to 46 min.", "Of these, the runs added for the analysis of the shells (methods run: r²SCAN+U) used 6.5 vCPU-hours.", "Of these, the runs added for the analysis of the Fermi level (methods run: r²SCAN+U) used 5.8 vCPU-hours.", "A calculation may also rest on runs that weren't added for it."]}}